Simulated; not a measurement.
{"material": "amorphous Hf₀.₇Y₀.₃O₁.₈₅ on GaN", "family": "amorphous insulators on GaN and silicon carbide", "design": {"channel": "GaN", "host": "Hf", "guest": "Y", "share": 0.3, "nitrogen": 0}, "what": "one periodic stack of amorphous Hf₀.₇Y₀.₃O₁.₈₅ and GaN(0001), with two interfaces", "formula": "Ga120Hf28Y12H18N120O83", "method": "Quenched from the melt with the learned potential PET-MAD, and partly relaxed in r²SCAN with the channel's inner planes held. The barriers use this stack's line-up, HSE06 edges for the channel, and dielectric-dependent PBE0 edges for the vibrating glass. The channel is two mirrored halves, whose backs are capped with hydrogen and face each other across a gap.", "check_against_measurements": {"summary": "Barriers for holes were compared with 18 photoemission values from three groups, mostly of simple oxides on GaN. A change of insulator within one group's values was 0.63 eV off, against 1.03 eV for predicting no change, but among the metal oxides alone it was hardly better than predicting no change. Barriers for electrons failed the same check (1.6 eV off, no better than no change), and oxynitrides, the interface's own dipole and the other properties are unchecked.", "properties": {"barrier for holes": {"bar": "missed, with an error in a change of 0.63 eV, where 0.5 was allowed and predicting no change gives 1.03", "least_change_taken_as_resolved": "0.65 eV"}}, "failed": {"barrier for electrons": "an error in a change of 1.63 eV, against a bar of 0.50 and 1.60 for predicting no change"}}, "known_limit": "Against 12 measured cases on GaN and SiC, ten of this method's conduction edges were within about 0.8 eV, as often high as low. MgO's was about 3 eV too low, and that of an oxide of Al and Ti 1.5 eV too high. So a change in the barrier for electrons between insulators was no better than predicting none.", "caveats": ["By our own rule, a cell is partly crystallised if its cations' strongest Bragg peak is over half a perfect crystal's. Glassy ones have 0.15 to 0.4 of it, and some lie between.", "The hybrid's gaps of these glasses can miss those of real films by about 2 eV either way. Silica's is 9.9 eV against a measured 8.9 (Afanas'ev and Stesmans, 2000), and MgO's barriers on GaN are 2.3 eV for holes and 0.1 for electrons, against a measured 1.2 and 2.8 (Supardan and colleagues, 2019)."], "against_photoemission": "This very pair wasn't compared. In the check's HfO₂ on GaN, the barrier for holes is 0.31 eV above the median of 2 series of measurements (whose values span 1.3 eV). This design may miss by another amount.", "quench_ps": 13.8, "partly_crystallised": false, "strongest_bragg_peak_of_the_cations": 0.282, "barriers_ev": {"electrons": 2.141, "holes": 0.893}, "r2scan_gap_at_one_k_point_ev": 2.428, "largest_force_left_ev_angstrom": 0.07, "structure_from_learned_potential": {"lattice_angstrom": [[9.567, 5.524, 0.0], [-9.567, 5.524, 0.0], [0.0, 0.0, 47.251]], "sites_fractional": [["Ga", 0.0027, 0.5055, 0.5947], ["Ga", 0.1701, 0.8344, 0.5932], ["Ga", 0.9986, 0.0181, 0.5935], ["Ga", 0.1713, 0.3453, 0.5932], ["Ga", 0.3373, 0.6755, 0.5919], ["Ga", 0.3305, 0.17, 0.5933], ["Ga", 0.4975, 0.5045, 0.5958], ["Ga", 0.6673, 0.8427, 0.5958], ["Ga", 0.4996, 0.005, 0.5949], ["Ga", 0.6661, 0.3404, 0.5951], ["Ga", 0.8341, 0.6728, 0.5871], ["Ga", 0.8338, 0.1739, 0.5947], ["N", 0.166, 0.6686, 0.5794], ["N", 0.3336, 0.0033, 0.58], ["N", 0.1685, 0.1764, 0.5795], ["N", 0.3369, 0.5084, 0.5793], ["N", 0.5038, 0.8423, 0.5797], ["N", 0.4995, 0.339, 0.5812], ["N", 0.6664, 0.6732, 0.5815], ["N", 0.8311, 0.0071, 0.5799], ["N", 0.6661, 0.1733, 0.5812], ["N", 0.8336, 0.5053, 0.58], ["N", 0.0023, 0.8443, 0.5822], ["N", 0.0002, 0.3381, 0.5804], ["Ga", 0.1664, 0.6661, 0.5385], ["Ga", 0.3345, 0.0007, 0.5389], ["Ga", 0.1674, 0.1684, 0.5386], ["Ga", 0.3337, 0.5006, 0.5386], ["Ga", 0.5009, 0.8351, 0.5389], ["Ga", 0.5002, 0.3343, 0.5395], ["Ga", 0.6641, 0.6673, 0.5388], ["Ga", 0.8325, 0.0009, 0.539], ["Ga", 0.6665, 0.167, 0.5396], ["Ga", 0.8333, 0.4985, 0.5383], ["Ga", 0.0023, 0.8367, 0.5385], ["Ga", 0.9999, 0.3333, 0.5392], ["N", 0.0, 0.5, 0.5253], ["N", 0.1667, 0.8333, 0.5253], ["N", 0.0, 0.0, 0.5253], ["N", 0.1667, 0.3333, 0.5253], ["N", 0.3333, 0.6667, 0.5253], ["N", 0.3333, 0.1667, 0.5253], ["N", 0.5, 0.5, 0.5253], ["N", 0.6667, 0.8333, 0.5253], ["N", 0.5, 0.0, 0.5253], ["N", 0.6667, 0.3333, 0.5253], ["N", 0.8333, 0.6667, 0.5253], ["N", 0.8333, 0.1667, 0.5253], ["Ga", 0.0, 0.5, 0.4839], ["Ga", 0.1667, 0.8333, 0.4839], ["Ga", 0.0, 0.0, 0.4839], ["Ga", 0.1667, 0.3333, 0.4839], ["Ga", 0.3333, 0.6667, 0.4839], ["Ga", 0.3333, 0.1667, 0.4839], ["Ga", 0.5, 0.5, 0.4839], ["Ga", 0.6667, 0.8333, 0.4839], ["Ga", 0.5, 0.0, 0.4839], ["Ga", 0.6667, 0.3333, 0.4839], ["Ga", 0.8333, 0.6667, 0.4839], ["Ga", 0.8333, 0.1667, 0.4839], ["N", 0.1667, 0.6667, 0.4703], ["N", 0.3333, 1.0, 0.4703], ["N", 0.1667, 0.1667, 0.4703], ["N", 0.3333, 0.5, 0.4703], ["N", 0.5, 0.8333, 0.4703], ["N", 0.5, 0.3333, 0.4703], ["N", 0.6667, 0.6667, 0.4703], ["N", 0.8333, 1.0, 0.4703], ["N", 0.6667, 0.1667, 0.4703], ["N", 0.8333, 0.5, 0.4703], ["N", 0.0, 0.8333, 0.4703], ["N", 1.0, 0.3333, 0.4703], ["Ga", 0.1667, 0.6667, 0.4289], ["Ga", 0.3333, 1.0, 0.4289], ["Ga", 0.1667, 0.1667, 0.4289], ["Ga", 0.3333, 0.5, 0.4289], ["Ga", 0.5, 0.8333, 0.4289], ["Ga", 0.5, 0.3333, 0.4289], ["Ga", 0.6667, 0.6667, 0.4289], ["Ga", 0.8333, 1.0, 0.4289], ["Ga", 0.6667, 0.1667, 0.4289], ["Ga", 0.8333, 0.5, 0.4289], ["Ga", 0.0, 0.8333, 0.4289], ["Ga", 1.0, 0.3333, 0.4289], ["N", 0.0, 0.5, 0.4154], ["N", 0.1667, 0.8333, 0.4154], ["N", 0.0, 0.0, 0.4154], ["N", 0.1667, 0.3333, 0.4154], ["N", 0.3333, 0.6667, 0.4154], ["N", 0.3333, 0.1667, 0.4154], ["N", 0.5, 0.5, 0.4154], ["N", 0.6667, 0.8333, 0.4154], ["N", 0.5, 0.0, 0.4154], ["N", 0.6667, 0.3333, 0.4154], ["N", 0.8333, 0.6667, 0.4154], ["N", 0.8333, 0.1667, 0.4154], ["Ga", 0.0, 0.5, 0.3739], ["Ga", 0.1667, 0.8333, 0.3739], ["Ga", 0.0, 0.0, 0.3739], ["Ga", 0.1667, 0.3333, 0.3739], ["Ga", 0.3333, 0.6667, 0.3739], ["Ga", 0.3333, 0.1667, 0.3739], ["Ga", 0.5, 0.5, 0.3739], ["Ga", 0.6667, 0.8333, 0.3739], ["Ga", 0.5, 0.0, 0.3739], ["Ga", 0.6667, 0.3333, 0.3739], ["Ga", 0.8333, 0.6667, 0.3739], ["Ga", 0.8333, 0.1667, 0.3739], ["N", 0.1667, 0.6667, 0.3604], ["N", 0.3333, 1.0, 0.3604], ["N", 0.1667, 0.1667, 0.3604], ["N", 0.3333, 0.5, 0.3604], ["N", 0.5, 0.8333, 0.3604], ["N", 0.5, 0.3333, 0.3604], ["N", 0.6667, 0.6667, 0.3604], ["N", 0.8333, 1.0, 0.3604], ["N", 0.6667, 0.1667, 0.3604], ["N", 0.8333, 0.5, 0.3604], ["N", 0.0, 0.8333, 0.3604], ["N", 1.0, 0.3333, 0.3604], ["H", 0.3333, 1.0, 0.3388], ["H", 0.1667, 0.1667, 0.3388], ["H", 0.3333, 0.5, 0.3388], ["H", 0.5, 0.8333, 0.3388], ["H", 0.6667, 0.6667, 0.3388], ["H", 0.6667, 0.1667, 0.3388], ["H", 0.8333, 0.5, 0.3388], ["H", 0.0, 0.8333, 0.3388], ["H", 1.0, 0.3333, 0.3388], ["Ga", 0.0058, 0.4932, 0.9986], ["Ga", 0.1678, 0.8254, 0.0005], ["Ga", 0.0009, 0.9935, 0.9993], ["Ga", 0.1682, 0.3247, 0.9993], ["Ga", 0.3358, 0.6605, 0.0003], ["Ga", 0.3342, 0.1576, 0.0015], ["Ga", 0.498, 0.4889, 0.0014], ["Ga", 0.6683, 0.828, 0.0039], ["Ga", 0.4997, 0.993, 0.0018], ["Ga", 0.6695, 0.3274, 0.9993], ["Ga", 0.8305, 0.6599, 0.0001], ["Ga", 0.8326, 0.1569, 0.0001], ["N", 0.1674, 0.6594, 0.0134], ["N", 0.3329, 0.9916, 0.0143], ["N", 0.1685, 0.1601, 0.0135], ["N", 0.3325, 0.4916, 0.0138], ["N", 0.4992, 0.8273, 0.0147], ["N", 0.5022, 0.3242, 0.0141], ["N", 0.6638, 0.6577, 0.0146], ["N", 0.8373, 0.9956, 0.0145], ["N", 0.6673, 0.1609, 0.0135], ["N", 0.8373, 0.4941, 0.0123], ["N", 0.0006, 0.8271, 0.0131], ["N", 0.0002, 0.3247, 0.0127], ["Ga", 0.1665, 0.6654, 0.0548], ["Ga", 0.333, 0.9988, 0.0554], ["Ga", 0.1667, 0.1661, 0.0548], ["Ga", 0.333, 0.4987, 0.055], ["Ga", 0.4992, 0.8323, 0.0556], ["Ga", 0.5007, 0.3322, 0.0552], ["Ga", 0.6664, 0.665, 0.0556], ["Ga", 0.8349, 0.0005, 0.0554], ["Ga", 0.6671, 0.1665, 0.0549], ["Ga", 0.8342, 0.4991, 0.0543], ["Ga", 0.0002, 0.8329, 0.0546], ["Ga", 0.0003, 0.3325, 0.0544], ["N", 0.0, 0.5, 0.0685], ["N", 0.1667, 0.8333, 0.0685], ["N", 0.0, 0.0, 0.0685], ["N", 0.1667, 0.3333, 0.0685], ["N", 0.3333, 0.6667, 0.0685], ["N", 0.3333, 0.1667, 0.0685], ["N", 0.5, 0.5, 0.0685], ["N", 0.6667, 0.8333, 0.0685], ["N", 0.5, 0.0, 0.0685], ["N", 0.6667, 0.3333, 0.0685], ["N", 0.8333, 0.6667, 0.0685], ["N", 0.8333, 0.1667, 0.0685], ["Ga", 0.0, 0.5, 0.1099], ["Ga", 0.1667, 0.8333, 0.1099], ["Ga", 0.0, 0.0, 0.1099], ["Ga", 0.1667, 0.3333, 0.1099], ["Ga", 0.3333, 0.6667, 0.1099], ["Ga", 0.3333, 0.1667, 0.1099], ["Ga", 0.5, 0.5, 0.1099], ["Ga", 0.6667, 0.8333, 0.1099], ["Ga", 0.5, 0.0, 0.1099], ["Ga", 0.6667, 0.3333, 0.1099], ["Ga", 0.8333, 0.6667, 0.1099], ["Ga", 0.8333, 0.1667, 0.1099], ["N", 0.1667, 0.6667, 0.1235], ["N", 0.3333, 1.0, 0.1235], ["N", 0.1667, 0.1667, 0.1235], ["N", 0.3333, 0.5, 0.1235], ["N", 0.5, 0.8333, 0.1235], ["N", 0.5, 0.3333, 0.1235], ["N", 0.6667, 0.6667, 0.1235], ["N", 0.8333, 1.0, 0.1235], ["N", 0.6667, 0.1667, 0.1235], ["N", 0.8333, 0.5, 0.1235], ["N", 0.0, 0.8333, 0.1235], ["N", 1.0, 0.3333, 0.1235], ["Ga", 0.1667, 0.6667, 0.1649], ["Ga", 0.3333, 1.0, 0.1649], ["Ga", 0.1667, 0.1667, 0.1649], ["Ga", 0.3333, 0.5, 0.1649], ["Ga", 0.5, 0.8333, 0.1649], ["Ga", 0.5, 0.3333, 0.1649], ["Ga", 0.6667, 0.6667, 0.1649], ["Ga", 0.8333, 1.0, 0.1649], ["Ga", 0.6667, 0.1667, 0.1649], ["Ga", 0.8333, 0.5, 0.1649], ["Ga", 0.0, 0.8333, 0.1649], ["Ga", 1.0, 0.3333, 0.1649], ["N", 0.0, 0.5, 0.1784], ["N", 0.1667, 0.8333, 0.1784], ["N", 0.0, 0.0, 0.1784], ["N", 0.1667, 0.3333, 0.1784], ["N", 0.3333, 0.6667, 0.1784], ["N", 0.3333, 0.1667, 0.1784], ["N", 0.5, 0.5, 0.1784], ["N", 0.6667, 0.8333, 0.1784], ["N", 0.5, 0.0, 0.1784], ["N", 0.6667, 0.3333, 0.1784], ["N", 0.8333, 0.6667, 0.1784], ["N", 0.8333, 0.1667, 0.1784], ["Ga", 0.0, 0.5, 0.2199], ["Ga", 0.1667, 0.8333, 0.2199], ["Ga", 0.0, 0.0, 0.2199], ["Ga", 0.1667, 0.3333, 0.2199], ["Ga", 0.3333, 0.6667, 0.2199], ["Ga", 0.3333, 0.1667, 0.2199], ["Ga", 0.5, 0.5, 0.2199], ["Ga", 0.6667, 0.8333, 0.2199], ["Ga", 0.5, 0.0, 0.2199], ["Ga", 0.6667, 0.3333, 0.2199], ["Ga", 0.8333, 0.6667, 0.2199], ["Ga", 0.8333, 0.1667, 0.2199], ["N", 0.1667, 0.6667, 0.2334], ["N", 0.3333, 1.0, 0.2334], ["N", 0.1667, 0.1667, 0.2334], ["N", 0.3333, 0.5, 0.2334], ["N", 0.5, 0.8333, 0.2334], ["N", 0.5, 0.3333, 0.2334], ["N", 0.6667, 0.6667, 0.2334], ["N", 0.8333, 1.0, 0.2334], ["N", 0.6667, 0.1667, 0.2334], ["N", 0.8333, 0.5, 0.2334], ["N", 0.0, 0.8333, 0.2334], ["N", 1.0, 0.3333, 0.2334], ["H", 0.3333, 1.0, 0.255], ["H", 0.1667, 0.1667, 0.255], ["H", 0.3333, 0.5, 0.255], ["H", 0.5, 0.8333, 0.255], ["H", 0.6667, 0.6667, 0.255], ["H", 0.6667, 0.1667, 0.255], ["H", 0.8333, 0.5, 0.255], ["H", 0.0, 0.8333, 0.255], ["H", 1.0, 0.3333, 0.255], ["O", 0.727, 0.8394, 0.7456], ["O", 0.1824, 0.602, 0.9024], ["O", 0.8319, 0.1843, 0.6344], ["Y", 0.9498, 0.9417, 0.7664], ["Hf", 0.0311, 0.2346, 0.8712], ["Y", 0.9896, 0.7324, 0.9338], ["O", 0.1743, 0.0741, 0.7966], ["O", 0.7085, 0.6532, 0.8551], ["Hf", 0.3779, 0.427, 0.7176], ["O", 0.1204, 0.1091, 0.684], ["O", 0.8572, 0.0957, 0.8511], ["O", 0.4872, 0.1501, 0.9118], ["Hf", 0.2465, 0.092, 0.717], ["Hf", 0.2723, 0.5385, 0.8237], ["O", 0.9648, 0.3357, 0.7448], ["O", 0.4972, 0.3414, 0.8533], ["O", 0.6689, 0.3478, 0.6343], ["Hf", 0.6651, 0.3442, 0.8288], ["O", 0.2166, 0.2513, 0.8617], ["O", 0.3496, 0.1425, 0.9618], ["O", 0.3952, 0.8858, 0.9052], ["O", 0.3077, 0.8366, 0.7846], ["O", 0.0449, 0.296, 0.9121], ["O", 0.0228, 0.6812, 0.8308], ["Hf", 0.1162, 0.146, 0.9314], ["O", 0.4122, 0.1273, 0.741], ["O", 0.9387, 0.1293, 0.7872], ["Hf", 0.6458, 0.9686, 0.9406], ["Hf", 0.0688, 0.2271, 0.6611], ["Hf", 0.6692, 0.0131, 0.6582], ["O", 0.6791, 0.8765, 0.6333], ["O", 0.2267, 0.3952, 0.6847], ["O", 0.5544, 0.8816, 0.8636], ["Y", 0.6294, 0.6605, 0.9381], ["O", 0.1717, 0.3169, 0.9596], ["O", 0.2604, 0.689, 0.8504], ["Hf", 0.4983, 0.3068, 0.9387], ["Hf", 0.3215, 0.8281, 0.6596], ["Hf", 0.6007, 0.811, 0.7798], ["O", 0.0965, 0.6292, 0.7433], ["O", 0.668, 0.3177, 0.9592], ["O", 0.015, 0.0093, 0.9607], ["Hf", 0.3906, 0.7084, 0.8855], ["Y", 0.0893, 0.4902, 0.7078], ["Hf", 0.5936, 0.8086, 0.7115], ["O", 0.7504, 0.8086, 0.8033], ["O", 0.8695, 0.4426, 0.6955], ["O", 0.6315, 0.1604, 0.8455], ["O", 0.0266, 0.478, 0.9591], ["O", 0.4935, 0.0025, 0.6349], ["O", 0.5172, 0.4609, 0.7477], ["O", 0.1823, 0.8256, 0.961], ["O", 0.8755, 0.514, 0.9135], ["Y", 0.1281, 0.3161, 0.7687], ["Y", 0.4818, 0.2079, 0.6617], ["O", 0.4924, 0.9768, 0.9616], ["O", 0.4128, 0.2895, 0.6954], ["Hf", 0.4019, 0.4051, 0.8814], ["O", 0.2368, 0.6476, 0.679], ["O", 0.3999, 0.5586, 0.8581], ["O", 0.2638, 0.3602, 0.8095], ["O", 0.1711, 0.8219, 0.6322], ["Y", 0.1291, 0.9757, 0.6518], ["Y", 0.7787, 0.2223, 0.7183], ["O", 0.23, 0.2454, 0.7386], ["Hf", 0.8402, 0.7011, 0.819], ["Y", 0.918, 0.4842, 0.7718], ["Y", 0.8463, 0.3224, 0.9333], ["Hf", 0.3528, 0.5499, 0.6565], ["O", 0.1355, 0.5139, 0.7916], ["O", 0.8148, 0.7443, 0.9075], ["O", 0.0376, 0.7444, 0.8854], ["O", 0.6576, 0.1828, 0.6779], ["O", 0.9709, 0.778, 0.7857], ["O", 0.0731, 0.4137, 0.8517], ["Hf", 0.2054, 0.4973, 0.9366], ["Y", 0.1768, 0.8772, 0.8074], ["O", 0.9484, 0.8834, 0.847], ["O", 0.6696, 0.8367, 0.9651], ["O", 0.4909, 0.615, 0.6932], ["O", 0.3099, 0.1461, 0.6316], ["O", 0.9792, 0.4984, 0.6325], ["O", 0.6068, 0.8156, 0.911], ["Hf", 0.3062, 0.2106, 0.8232], ["O", 0.1669, 0.9779, 0.9174], ["O", 0.7451, 0.0007, 0.6974], ["O", 0.4716, 0.7913, 0.7435], ["O", 0.4815, 0.516, 0.6338], ["O", 0.7428, 0.5092, 0.8012], ["O", 0.1855, 0.3772, 0.6321], ["O", 0.8137, 0.3146, 0.8059], ["O", 0.5041, 0.4635, 0.9627], ["Hf", 0.8366, 0.3607, 0.6572], ["O", 0.6335, 0.9908, 0.7927], ["O", 0.3507, 0.6964, 0.6306], ["O", 0.8159, 0.6664, 0.9619], ["O", 0.5841, 0.4635, 0.9071], ["O", 0.8052, 0.1361, 0.9607], ["O", 0.7166, 0.1126, 0.9066], ["Hf", 0.0992, 0.9448, 0.8748], ["O", 0.3864, 0.5484, 0.9115], ["Y", 0.7594, 0.8692, 0.8711], ["Hf", 0.2728, 0.6757, 0.7627], ["Hf", 0.533, 0.3007, 0.7599], ["O", 0.0091, 0.0597, 0.6319], ["O", 0.0786, 0.9463, 0.7336], ["Hf", 0.0562, 0.59, 0.8641], ["O", 0.9483, 0.2772, 0.6829], ["O", 0.497, 0.8667, 0.6811], ["O", 0.4167, 0.6581, 0.7954], ["O", 0.2595, 0.0251, 0.8481], ["O", 0.2635, 0.5035, 0.7392], ["O", 0.7174, 0.333, 0.75], ["O", 0.3356, 0.6413, 0.962], ["Hf", 0.797, 0.1316, 0.8123], ["Hf", 0.5569, 0.0517, 0.8801], ["O", 0.4857, 0.252, 0.8017], ["Hf", 0.7659, 0.5662, 0.886], ["Hf", 0.3344, 0.9758, 0.9358], ["O", 0.8215, 0.4649, 0.8578], ["O", 0.0005, 0.0506, 0.8941], ["O", 0.2954, 0.9855, 0.681], ["O", 0.3158, 0.2728, 0.9157]]}, "structure_after_r2scan": {"lattice_angstrom": [[9.567, 5.524, 0.0], [-9.567, 5.524, 0.0], [0.0, 0.0, 47.251]], "sites_fractional": [["Ga", 0.0016, 0.5036, 0.5945], ["Ga", 0.1694, 0.833, 0.5932], ["Ga", 0.9984, 0.0168, 0.5935], ["Ga", 0.1703, 0.3434, 0.5932], ["Ga", 0.3365, 0.6737, 0.592], ["Ga", 0.3293, 0.1677, 0.5935], ["Ga", 0.4966, 0.5029, 0.5959], ["Ga", 0.6668, 0.8414, 0.5957], ["Ga", 0.4986, 0.0032, 0.5948], ["Ga", 0.6645, 0.3383, 0.5949], ["Ga", 0.833, 0.6707, 0.5872], ["Ga", 0.8323, 0.172, 0.5944], ["N", 0.1655, 0.6675, 0.5794], ["N", 0.3328, 0.0018, 0.5799], ["N", 0.168, 0.1751, 0.5794], ["N", 0.336, 0.507, 0.5793], ["N", 0.5031, 0.8409, 0.5797], ["N", 0.4981, 0.3372, 0.5811], ["N", 0.6654, 0.6717, 0.5814], ["N", 0.8309, 0.0057, 0.5798], ["N", 0.6648, 0.1716, 0.5809], ["N", 0.8326, 0.5034, 0.5799], ["N", 0.0015, 0.8427, 0.582], ["N", 0.9995, 0.3365, 0.5802], ["Ga", 0.1664, 0.6661, 0.5387], ["Ga", 0.3345, 0.0007, 0.539], ["Ga", 0.1675, 0.1685, 0.5387], ["Ga", 0.3335, 0.5005, 0.5387], ["Ga", 0.5008, 0.8351, 0.539], ["Ga", 0.4998, 0.334, 0.5397], ["Ga", 0.6639, 0.6672, 0.539], ["Ga", 0.8325, 0.0009, 0.539], ["Ga", 0.6662, 0.1667, 0.5396], ["Ga", 0.8331, 0.4983, 0.5384], ["Ga", 0.0022, 0.8366, 0.5387], ["Ga", 0.9999, 0.3332, 0.5392], ["N", 0.0, 0.5, 0.5253], ["N", 0.1667, 0.8333, 0.5253], ["N", 0.0, 0.0, 0.5253], ["N", 0.1667, 0.3333, 0.5253], ["N", 0.3333, 0.6667, 0.5253], ["N", 0.3333, 0.1667, 0.5253], ["N", 0.5, 0.5, 0.5253], ["N", 0.6667, 0.8333, 0.5253], ["N", 0.5, 0.0, 0.5253], ["N", 0.6667, 0.3333, 0.5253], ["N", 0.8333, 0.6667, 0.5253], ["N", 0.8333, 0.1667, 0.5253], ["Ga", 0.0, 0.5, 0.4839], ["Ga", 0.1667, 0.8333, 0.4839], ["Ga", 0.0, 0.0, 0.4839], ["Ga", 0.1667, 0.3333, 0.4839], ["Ga", 0.3333, 0.6667, 0.4839], ["Ga", 0.3333, 0.1667, 0.4839], ["Ga", 0.5, 0.5, 0.4839], ["Ga", 0.6667, 0.8333, 0.4839], ["Ga", 0.5, 0.0, 0.4839], ["Ga", 0.6667, 0.3333, 0.4839], ["Ga", 0.8333, 0.6667, 0.4839], ["Ga", 0.8333, 0.1667, 0.4839], ["N", 0.1667, 0.6667, 0.4703], ["N", 0.3333, 1.0, 0.4703], ["N", 0.1667, 0.1667, 0.4703], ["N", 0.3333, 0.5, 0.4703], ["N", 0.5, 0.8333, 0.4703], ["N", 0.5, 0.3333, 0.4703], ["N", 0.6667, 0.6667, 0.4703], ["N", 0.8333, 1.0, 0.4703], ["N", 0.6667, 0.1667, 0.4703], ["N", 0.8333, 0.5, 0.4703], ["N", 0.0, 0.8333, 0.4703], ["N", 1.0, 0.3333, 0.4703], ["Ga", 0.1667, 0.6667, 0.4289], ["Ga", 0.3333, 1.0, 0.4289], ["Ga", 0.1667, 0.1667, 0.4289], ["Ga", 0.3333, 0.5, 0.4289], ["Ga", 0.5, 0.8333, 0.4289], ["Ga", 0.5, 0.3333, 0.4289], ["Ga", 0.6667, 0.6667, 0.4289], ["Ga", 0.8333, 1.0, 0.4289], ["Ga", 0.6667, 0.1667, 0.4289], ["Ga", 0.8333, 0.5, 0.4289], ["Ga", 0.0, 0.8333, 0.4289], ["Ga", 1.0, 0.3333, 0.4289], ["N", 0.0, 0.5, 0.4154], ["N", 0.1667, 0.8333, 0.4154], ["N", 0.0, 0.0, 0.4154], ["N", 0.1667, 0.3333, 0.4154], ["N", 0.3333, 0.6667, 0.4154], ["N", 0.3333, 0.1667, 0.4154], ["N", 0.5, 0.5, 0.4154], ["N", 0.6667, 0.8333, 0.4154], ["N", 0.5, 0.0, 0.4154], ["N", 0.6667, 0.3333, 0.4154], ["N", 0.8333, 0.6667, 0.4154], ["N", 0.8333, 0.1667, 0.4154], ["Ga", 0.0, 0.5, 0.3739], ["Ga", 0.1667, 0.8333, 0.3739], ["Ga", 0.0, 0.0, 0.3739], ["Ga", 0.1667, 0.3333, 0.3739], ["Ga", 0.3333, 0.6667, 0.3739], ["Ga", 0.3333, 0.1667, 0.3739], ["Ga", 0.5, 0.5, 0.3739], ["Ga", 0.6667, 0.8333, 0.3739], ["Ga", 0.5, 0.0, 0.3739], ["Ga", 0.6667, 0.3333, 0.3739], ["Ga", 0.8333, 0.6667, 0.3739], ["Ga", 0.8333, 0.1667, 0.3739], ["N", 0.1667, 0.6667, 0.3604], ["N", 0.3333, 1.0, 0.3604], ["N", 0.1667, 0.1667, 0.3604], ["N", 0.3333, 0.5, 0.3604], ["N", 0.5, 0.8333, 0.3604], ["N", 0.5, 0.3333, 0.3604], ["N", 0.6667, 0.6667, 0.3604], ["N", 0.8333, 1.0, 0.3604], ["N", 0.6667, 0.1667, 0.3604], ["N", 0.8333, 0.5, 0.3604], ["N", 0.0, 0.8333, 0.3604], ["N", 1.0, 0.3333, 0.3604], ["H", 0.3333, 1.0, 0.3388], ["H", 0.1667, 0.1667, 0.3388], ["H", 0.3333, 0.5, 0.3388], ["H", 0.5, 0.8333, 0.3388], ["H", 0.6667, 0.6667, 0.3388], ["H", 0.6667, 0.1667, 0.3388], ["H", 0.8333, 0.5, 0.3388], ["H", 0.0, 0.8333, 0.3388], ["H", 1.0, 0.3333, 0.3388], ["Ga", 0.0041, 0.4957, 0.9977], ["Ga", 0.1665, 0.8271, 0.9998], ["Ga", 0.0007, 0.9967, 0.9995], ["Ga", 0.168, 0.3272, 0.9992], ["Ga", 0.3347, 0.6626, 0.0004], ["Ga", 0.3339, 0.1593, 0.002], ["Ga", 0.4986, 0.4923, 0.0015], ["Ga", 0.6672, 0.8304, 0.0035], ["Ga", 0.4991, 0.9952, 0.0018], ["Ga", 0.6697, 0.3299, 0.9988], ["Ga", 0.8335, 0.6632, 0.9997], ["Ga", 0.8303, 0.1572, 0.999], ["N", 0.1657, 0.6609, 0.0133], ["N", 0.3316, 0.9923, 0.0143], ["N", 0.1688, 0.1631, 0.0137], ["N", 0.3326, 0.494, 0.0139], ["N", 0.4985, 0.8291, 0.0148], ["N", 0.5026, 0.3265, 0.014], ["N", 0.6661, 0.6611, 0.0142], ["N", 0.836, 0.9976, 0.0143], ["N", 0.6671, 0.1633, 0.0134], ["N", 0.8369, 0.496, 0.0122], ["N", 0.0013, 0.8304, 0.0131], ["N", 0.9987, 0.3267, 0.0119], ["Ga", 0.166, 0.6656, 0.0545], ["Ga", 0.3327, 0.9986, 0.0554], ["Ga", 0.1667, 0.1666, 0.0549], ["Ga", 0.3329, 0.499, 0.0549], ["Ga", 0.4991, 0.8326, 0.0556], ["Ga", 0.5009, 0.3325, 0.0551], ["Ga", 0.6669, 0.6656, 0.0553], ["Ga", 0.8346, 0.0008, 0.0552], ["Ga", 0.6672, 0.1669, 0.0547], ["Ga", 0.8342, 0.4994, 0.0541], ["Ga", 0.0003, 0.8333, 0.0545], ["Ga", 0.9998, 0.3327, 0.0539], ["N", 0.0, 0.5, 0.0685], ["N", 0.1667, 0.8333, 0.0685], ["N", 0.0, 0.0, 0.0685], ["N", 0.1667, 0.3333, 0.0685], ["N", 0.3333, 0.6667, 0.0685], ["N", 0.3333, 0.1667, 0.0685], ["N", 0.5, 0.5, 0.0685], ["N", 0.6667, 0.8333, 0.0685], ["N", 0.5, 0.0, 0.0685], ["N", 0.6667, 0.3333, 0.0685], ["N", 0.8333, 0.6667, 0.0685], ["N", 0.8333, 0.1667, 0.0685], ["Ga", 0.0, 0.5, 0.1099], ["Ga", 0.1667, 0.8333, 0.1099], ["Ga", 0.0, 0.0, 0.1099], ["Ga", 0.1667, 0.3333, 0.1099], ["Ga", 0.3333, 0.6667, 0.1099], ["Ga", 0.3333, 0.1667, 0.1099], ["Ga", 0.5, 0.5, 0.1099], ["Ga", 0.6667, 0.8333, 0.1099], ["Ga", 0.5, 0.0, 0.1099], ["Ga", 0.6667, 0.3333, 0.1099], ["Ga", 0.8333, 0.6667, 0.1099], ["Ga", 0.8333, 0.1667, 0.1099], ["N", 0.1667, 0.6667, 0.1235], ["N", 0.3333, 1.0, 0.1235], ["N", 0.1667, 0.1667, 0.1235], ["N", 0.3333, 0.5, 0.1235], ["N", 0.5, 0.8333, 0.1235], ["N", 0.5, 0.3333, 0.1235], ["N", 0.6667, 0.6667, 0.1235], ["N", 0.8333, 1.0, 0.1235], ["N", 0.6667, 0.1667, 0.1235], ["N", 0.8333, 0.5, 0.1235], ["N", 0.0, 0.8333, 0.1235], ["N", 1.0, 0.3333, 0.1235], ["Ga", 0.1667, 0.6667, 0.1649], ["Ga", 0.3333, 1.0, 0.1649], ["Ga", 0.1667, 0.1667, 0.1649], ["Ga", 0.3333, 0.5, 0.1649], ["Ga", 0.5, 0.8333, 0.1649], ["Ga", 0.5, 0.3333, 0.1649], ["Ga", 0.6667, 0.6667, 0.1649], ["Ga", 0.8333, 1.0, 0.1649], ["Ga", 0.6667, 0.1667, 0.1649], ["Ga", 0.8333, 0.5, 0.1649], ["Ga", 0.0, 0.8333, 0.1649], ["Ga", 1.0, 0.3333, 0.1649], ["N", 0.0, 0.5, 0.1784], ["N", 0.1667, 0.8333, 0.1784], ["N", 0.0, 0.0, 0.1784], ["N", 0.1667, 0.3333, 0.1784], ["N", 0.3333, 0.6667, 0.1784], ["N", 0.3333, 0.1667, 0.1784], ["N", 0.5, 0.5, 0.1784], ["N", 0.6667, 0.8333, 0.1784], ["N", 0.5, 0.0, 0.1784], ["N", 0.6667, 0.3333, 0.1784], ["N", 0.8333, 0.6667, 0.1784], ["N", 0.8333, 0.1667, 0.1784], ["Ga", 0.0, 0.5, 0.2199], ["Ga", 0.1667, 0.8333, 0.2199], ["Ga", 0.0, 0.0, 0.2199], ["Ga", 0.1667, 0.3333, 0.2199], ["Ga", 0.3333, 0.6667, 0.2199], ["Ga", 0.3333, 0.1667, 0.2199], ["Ga", 0.5, 0.5, 0.2199], ["Ga", 0.6667, 0.8333, 0.2199], ["Ga", 0.5, 0.0, 0.2199], ["Ga", 0.6667, 0.3333, 0.2199], ["Ga", 0.8333, 0.6667, 0.2199], ["Ga", 0.8333, 0.1667, 0.2199], ["N", 0.1667, 0.6667, 0.2334], ["N", 0.3333, 1.0, 0.2334], ["N", 0.1667, 0.1667, 0.2334], ["N", 0.3333, 0.5, 0.2334], ["N", 0.5, 0.8333, 0.2334], ["N", 0.5, 0.3333, 0.2334], ["N", 0.6667, 0.6667, 0.2334], ["N", 0.8333, 1.0, 0.2334], ["N", 0.6667, 0.1667, 0.2334], ["N", 0.8333, 0.5, 0.2334], ["N", 0.0, 0.8333, 0.2334], ["N", 1.0, 0.3333, 0.2334], ["H", 0.3333, 1.0, 0.255], ["H", 0.1667, 0.1667, 0.255], ["H", 0.3333, 0.5, 0.255], ["H", 0.5, 0.8333, 0.255], ["H", 0.6667, 0.6667, 0.255], ["H", 0.6667, 0.1667, 0.255], ["H", 0.8333, 0.5, 0.255], ["H", 0.0, 0.8333, 0.255], ["H", 1.0, 0.3333, 0.255], ["O", 0.7246, 0.8323, 0.7449], ["O", 0.1826, 0.6099, 0.9037], ["O", 0.8258, 0.1803, 0.6337], ["Y", 0.9449, 0.9349, 0.7664], ["Hf", 0.0316, 0.2377, 0.8711], ["Y", 0.9923, 0.6992, 0.9312], ["O", 0.1709, 0.0751, 0.7964], ["O", 0.7104, 0.6645, 0.8541], ["Hf", 0.3732, 0.423, 0.7177], ["O", 0.1186, 0.1065, 0.6842], ["O", 0.862, 0.0984, 0.8503], ["O", 0.4853, 0.1542, 0.9119], ["Hf", 0.243, 0.0889, 0.7177], ["Hf", 0.268, 0.5406, 0.8238], ["O", 0.9621, 0.3348, 0.744], ["O", 0.5361, 0.3747, 0.858], ["O", 0.665, 0.3447, 0.6339], ["Hf", 0.6686, 0.3449, 0.8272], ["O", 0.2187, 0.2517, 0.8622], ["O", 0.3492, 0.1442, 0.9626], ["O", 0.4144, 0.8904, 0.9091], ["O", 0.3059, 0.8348, 0.7844], ["O", 0.0413, 0.2985, 0.912], ["O", 0.0311, 0.6893, 0.8317], ["Hf", 0.1118, 0.1468, 0.9313], ["O", 0.409, 0.1313, 0.7425], ["O", 0.9344, 0.126, 0.7865], ["Hf", 0.6337, 0.9626, 0.9392], ["Hf", 0.0689, 0.2254, 0.6614], ["Hf", 0.6666, 0.0099, 0.6582], ["O", 0.6792, 0.8739, 0.6333], ["O", 0.2235, 0.393, 0.6847], ["O", 0.5514, 0.8853, 0.8642], ["Y", 0.6508, 0.6675, 0.9384], ["O", 0.1691, 0.3225, 0.9598], ["O", 0.2596, 0.6891, 0.8512], ["Hf", 0.4939, 0.3095, 0.9396], ["Hf", 0.3195, 0.8256, 0.6596], ["Hf", 0.6004, 0.8027, 0.7798], ["O", 0.0963, 0.6281, 0.7423], ["O", 0.6705, 0.3251, 0.9586], ["O", 0.0098, 0.0194, 0.9614], ["Hf", 0.3896, 0.7103, 0.8849], ["Y", 0.0873, 0.4875, 0.7075], ["Hf", 0.5915, 0.8047, 0.7116], ["O", 0.7549, 0.803, 0.8017], ["O", 0.8685, 0.4406, 0.6946], ["O", 0.6353, 0.164, 0.8453], ["O", 0.0169, 0.4898, 0.9573], ["O", 0.4913, 0.9994, 0.6346], ["O", 0.5135, 0.4594, 0.7477], ["O", 0.1776, 0.8264, 0.9603], ["O", 0.8813, 0.502, 0.9046], ["Y", 0.1226, 0.3148, 0.7686], ["Y", 0.4776, 0.2037, 0.6618], ["O", 0.4895, 0.9813, 0.9623], ["O", 0.4085, 0.2859, 0.6952], ["Hf", 0.4003, 0.4085, 0.8825], ["O", 0.2345, 0.6444, 0.6785], ["O", 0.3977, 0.5578, 0.858], ["O", 0.2528, 0.3581, 0.81], ["O", 0.1699, 0.8207, 0.632], ["Y", 0.1232, 0.9696, 0.6526], ["Y", 0.7761, 0.2212, 0.7178], ["O", 0.222, 0.2421, 0.7381], ["Hf", 0.8464, 0.6976, 0.8192], ["Y", 0.9169, 0.4849, 0.7706], ["Y", 0.8416, 0.3171, 0.9321], ["Hf", 0.3514, 0.5478, 0.6565], ["O", 0.1321, 0.5146, 0.7913], ["O", 0.8216, 0.7241, 0.9056], ["O", 0.0801, 0.7702, 0.8865], ["O", 0.6553, 0.1799, 0.6774], ["O", 0.9775, 0.7784, 0.7862], ["O", 0.0709, 0.4166, 0.8528], ["Hf", 0.2065, 0.5007, 0.9364], ["Y", 0.1816, 0.8797, 0.8083], ["O", 0.9577, 0.8855, 0.8474], ["O", 0.6612, 0.836, 0.965], ["O", 0.4874, 0.6105, 0.6932], ["O", 0.3057, 0.1406, 0.6317], ["O", 0.9776, 0.4954, 0.6321], ["O", 0.6223, 0.8161, 0.9105], ["Hf", 0.2977, 0.2096, 0.8223], ["O", 0.175, 0.9979, 0.9179], ["O", 0.741, 0.9982, 0.6975], ["O", 0.4709, 0.7889, 0.7435], ["O", 0.4794, 0.513, 0.6337], ["O", 0.7444, 0.5089, 0.7988], ["O", 0.1847, 0.3745, 0.6319], ["O", 0.8098, 0.309, 0.8041], ["O", 0.5079, 0.4714, 0.9631], ["Hf", 0.8333, 0.3571, 0.6566], ["O", 0.6321, 0.9812, 0.7931], ["O", 0.3502, 0.6942, 0.6304], ["O", 0.8298, 0.6675, 0.9612], ["O", 0.5783, 0.4682, 0.9097], ["O", 0.7952, 0.1328, 0.9599], ["O", 0.7143, 0.1127, 0.9059], ["Hf", 0.1088, 0.9555, 0.8754], ["O", 0.3809, 0.5496, 0.9112], ["Y", 0.7698, 0.8749, 0.8718], ["Hf", 0.2715, 0.6749, 0.7624], ["Hf", 0.5347, 0.3044, 0.7607], ["O", 0.0092, 0.0586, 0.6318], ["O", 0.0751, 0.9408, 0.7335], ["Hf", 0.0518, 0.5929, 0.8658], ["O", 0.9442, 0.2725, 0.682], ["O", 0.4945, 0.8616, 0.6806], ["O", 0.4142, 0.6542, 0.7954], ["O", 0.2691, 0.0364, 0.848], ["O", 0.2611, 0.5016, 0.7392], ["O", 0.7146, 0.3323, 0.7487], ["O", 0.3276, 0.6443, 0.9623], ["Hf", 0.7945, 0.1275, 0.8119], ["Hf", 0.5545, 0.0559, 0.88], ["O", 0.4823, 0.2598, 0.8031], ["Hf", 0.738, 0.5462, 0.8822], ["Hf", 0.3318, 0.9782, 0.9363], ["O", 0.8256, 0.4828, 0.8526], ["O", 0.9955, 0.0508, 0.8941], ["O", 0.2926, 0.9823, 0.6812], ["O", 0.3134, 0.2793, 0.9168]]}, "definitions": "The barrier for holes is the channel's valence edge less the insulator's, and that for electrons is the insulator's conduction edge less the channel's. By our own rule, the glass's valence edge passes over one filled level for every 20 anions, which in oxides usually puts it 0.2 to 0.7 eV under the highest, and with nitrogen can put it further. Its conduction edge passes over up to as many empty levels that are spread over fewer than ten atoms.", "run_times": ["r²SCAN and HSE06 on the channel's crystal (4 atoms): 11 s on 16 vCPUs (Intel Xeon).", "melt, quench and vibrations of the glass with PET-MAD, 6 runs (97 atoms): 1,533 to 2,542 s each on 4 vCPUs (AMD EPYC).", "r²SCAN relaxation of the glass in the DFT code, 6 runs (97 atoms): 140 to 791 s each on 16 vCPUs (AMD EPYC, Intel Xeon).", "levels of the glass in the DFT code, once with HSE06 and twice with dielectric-dependent PBE0, 6 runs (97 atoms): 467 to 721 s each on 16 vCPUs (AMD EPYC, Intel Xeon).", "melt and quench of the insulator on the channel with PET-MAD, 10 runs (291 atoms): 1,187 to 2,361 s each on 16 vCPUs (AMD EPYC, Intel Xeon).", "r²SCAN relaxation of the stack in the DFT code, 10 runs (381 atoms): 486 to 1,016 s each on 16 vCPUs (AMD EPYC, Intel Xeon)."]}